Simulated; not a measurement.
{"material": "amorphous SiO₂/largely crystalline HfO₂ with an oxide layer of 75% Y and 25% Li", "family": "dipole layers between amorphous silica and largely crystalline hafnia", "design": {"dopant": "Li", "codopant": "Y", "share": 75}, "added_cations_1e14_per_cm2": {"Li": 1.81, "Y": 5.44}, "method": "Learned potentials made this structure. NEP89 quenched the two films, and PET-MAD relaxed them, and then, with every mass set to 25 u, melted the middle of the stack at 5000 K, held it at 3200 K for 4.5 ps, cooled it to 1400 K in 9 ps and then to 100 K, and relaxed it. r²SCAN at 500 eV (PAW, Γ point, dipole correction) then relaxed it for up to 12 steps, towards 0.12 eV/Å. Atoms tagged 0 stayed where the potentials put them, and those tagged 2 moved as one body. The undoped stacks' and crystalline oxides' values were calculated beforehand in the DFT code, with the same PAW files. A threshold shift is the vacuum step of a blank, which is the same stack with a layer of HfO₂, less this stack's.", "check_against_measurements": "This method missed its check: for six elements, differences between mean shifts were 0.32 V off, where 0.25 was allowed and predicting no change gives 0.44. That supports a large change's direction, and not its size. The other quantities are unchecked. No measured shift was compared for Li. Measured with Y alone, in other stacks: −0.14 V for 0.1 nm of its oxide, and −0.22 V for 0.7 nm (Zheng et al., IEEE Transactions on Electron Devices, 2022).", "limits": "There is no silicon channel, gate metal or fixed charge, and the layer was put at the interface by hand. The potentials have no explicit long-range electrostatics. PET-MAD's energies favour large dipoles more than r²SCAN's do, so it probably exaggerates differences between layers. The slab's free faces can set its gap. The melt's height is fixed by an assumed volume for each oxide, which the added thickness mostly repeats.", "note": "This is one small glass. Its step scatters from glass to glass by 0.6 to 1.2 V, depending on the layer, so only the mean of many is a prediction. A state's shares are as the DFT code divides it among the atoms, and another division would give other shares.", "zero_of_the_shifts": "The blank only adds HfO₂ to HfO₂, which should shift nothing, yet its vacuum step lies 0.26 ± 0.05 V from that of the stack with no layer, for an unknown cause. So the zero of these shifts is unsure by about that much, and those from the blank were mostly more negative than the measured ones.", "threshold_shift_of_all_cells_V": {"mean": -0.529, "standard_error": 0.073, "cells": 128, "mean_from_the_stack_with_no_layer": -0.265}, "r2SCAN": {"vacuum_step_hafnia_less_silica_eV": -1.865, "slab_gap_eV": 3.431, "highest_filled_state_shares": {"O": 0.94, "Si": 0.05, "Hf": 0.0, "Y": 0.01, "Li": 0.0}, "lowest_empty_state_shares": {"O": 0.39, "Si": 0.0, "Hf": 0.61, "Y": 0.0, "Li": 0.0}, "threshold_shift_V": 0.496, "largest_force_left_eV_per_angstrom": 0.112, "dopants": {"Li": {"effective_coordination_number": 4.29, "oxygen_bond_angstrom": 2.113, "share_of_its_oxygens_on_Si": 0.56, "share_of_its_oxygens_on_Hf": 0.44}, "Y": {"effective_coordination_number": 5.22, "oxygen_bond_angstrom": 2.266, "share_of_its_oxygens_on_Si": 0.62, "share_of_its_oxygens_on_Hf": 0.38}}, "Si_O_Si_bridges": 42, "oxygens_on_one_Si": 13, "O_O_bonds": 0}, "structure_from_the_learned_potentials": {"cell_angstrom": [10.5, 10.5, 29.0], "elements": "O O Si O O O O Si Si O O Si O O O Si O O Si Si Si O O Si O O O Si O O Si Si O O O O O Si Si O O O Si Si O O Si O O Si O O O O O O O O O Si O Si Si O O O O Si Si O O Si Hf O O O Hf Hf O O O Hf O Hf O Hf Hf O O Hf Hf O O O O Hf O O O O Hf Hf O Hf Hf O O O O O O O O O Hf Hf Hf Hf O O O O O Hf O O Hf O O O O Hf O O O Hf Hf O O O Hf O O O O O Y O Li Li O O Y O O Y Y Y Y O O O", "tags": "100010111010110001101101111100110011101101010001000101011110010100001000112212121111212222222122211212122112112211121222122111111112122211221221111111111111111111", "positions_angstrom": [[9.524, 1.26, 11.425], [0.514, 7.755, 8.153], [7.578, 5.099, 6.192], [5.448, 2.96, 7.546], [0.159, 9.408, 10.659], [6.96, 9.418, 5.975], [1.763, 7.594, 11.726], [8.327, 2.342, 11.507], [2.647, 0.528, 9.624], [1.35, 4.02, 5.608], [1.288, 10.024, 12.956], [0.034, 3.964, 6.592], [1.431, 1.34, 10.234], [4.173, 8.735, 12.839], [3.249, 5.728, 5.838], [6.077, 6.374, 8.446], [7.47, 6.648, 5.618], [9.927, 6.027, 9.944], [9.635, 0.089, 10.268], [3.808, 7.034, 6.602], [4.003, 4.087, 11.407], [5.77, 4.375, 11.795], [5.039, 7.69, 5.773], [9.331, 0.518, 16.361], [2.263, 3.975, 11.607], [4.829, 4.434, 14.475], [7.033, 1.718, 10.624], [1.331, 4.405, 12.871], [6.71, 7.757, 7.879], [0.316, 5.029, 7.784], [6.838, 0.173, 9.942], [4.348, 9.212, 11.342], [4.504, 6.445, 7.976], [2.979, 3.756, 7.679], [7.945, 2.745, 13.024], [3.326, 10.462, 11.016], [8.704, 3.698, 10.627], [4.164, 3.02, 8.503], [9.304, 5.152, 11.147], [5.19, 8.711, 19.064], [4.05, 3.232, 5.355], [2.039, 6.181, 9.491], [5.555, 2.891, 5.94], [0.673, 8.801, 12.128], [9.461, 0.794, 8.786], [3.743, 1.508, 8.912], [9.966, 0.881, 7.256], [8.173, 9.854, 10.291], [0.534, 10.145, 6.944], [2.902, 4.169, 6.088], [2.411, 9.718, 8.683], [6.24, 6.199, 10.04], [6.595, 4.036, 5.428], [3.733, 5.812, 11.568], [0.008, 2.388, 6.98], [0.405, 0.576, 16.904], [5.953, 6.783, 12.878], [0.882, 2.957, 13.502], [3.918, 8.021, 10.283], [0.559, 6.25, 8.794], [9.084, 4.483, 6.026], [6.441, 5.9, 11.674], [1.488, 8.949, 7.598], [4.449, 3.891, 9.811], [8.576, 0.774, 6.446], [6.12, 1.372, 5.765], [6.996, 5.216, 7.727], [7.029, 0.372, 6.701], [2.822, 6.912, 10.707], [2.605, 8.134, 6.712], [6.599, 0.377, 8.325], [6.583, 7.89, 6.254], [1.44, 9.157, 17.588], [2.804, 9.159, 19.971], [6.472, 5.593, 23.637], [1.553, 0.345, 21.831], [3.976, 3.967, 19.462], [2.664, 9.092, 22.113], [8.35, 0.453, 17.797], [9.33, 3.844, 21.632], [0.082, 9.204, 18.987], [4.739, 0.724, 16.321], [8.604, 3.592, 17.849], [4.021, 0.191, 19.52], [4.029, 2.095, 23.601], [4.802, 4.679, 16.432], [0.077, 0.342, 23.218], [4.083, 0.346, 21.637], [9.278, 2.095, 23.592], [2.667, 2.095, 22.122], [7.914, 5.592, 22.109], [9.277, 5.598, 23.588], [6.473, 9.088, 23.637], [3.111, 2.037, 19.865], [1.221, 2.093, 23.645], [5.328, 0.34, 23.222], [4.08, 3.842, 21.638], [5.738, 0.699, 18.575], [2.324, 7.405, 18.046], [6.799, 3.841, 21.83], [3.778, 7.229, 19.371], [5.327, 7.34, 23.215], [4.287, 1.164, 14.528], [5.328, 3.841, 23.223], [7.916, 2.092, 22.115], [0.235, 1.869, 19.257], [2.846, 5.545, 20.109], [1.55, 3.843, 21.831], [8.728, 5.571, 19.554], [7.955, 7.65, 17.58], [9.327, 7.342, 21.626], [6.8, 0.342, 21.827], [0.874, 3.475, 16.126], [8.849, 1.859, 15.667], [9.692, 3.728, 19.553], [0.075, 3.843, 23.22], [8.254, 5.682, 17.492], [2.664, 5.595, 22.115], [1.219, 5.596, 23.639], [9.331, 0.347, 21.63], [6.701, 5.159, 16.525], [4.078, 7.34, 21.631], [6.472, 2.089, 23.641], [6.86, 9.234, 18.086], [8.951, 9.697, 15.597], [5.928, 9.703, 16.365], [9.484, 0.268, 19.573], [5.854, 2.432, 16.439], [3.061, 0.21, 17.592], [3.35, 3.449, 17.512], [4.696, 5.687, 18.437], [0.075, 7.342, 23.212], [9.579, 5.684, 15.936], [1.546, 7.343, 21.82], [4.03, 9.091, 23.587], [7.914, 9.092, 22.107], [7.016, 2.329, 18.16], [8.007, 9.318, 19.93], [6.798, 7.342, 21.82], [1.222, 9.09, 23.637], [1.466, 2.515, 17.672], [9.279, 9.094, 23.583], [4.028, 5.596, 23.593], [8.213, 2.068, 19.975], [5.839, 3.432, 19.195], [0.795, 8.005, 16.102], [3.993, 6.711, 13.746], [1.848, 5.46, 13.987], [6.502, 3.626, 10.01], [9.274, 7.622, 19.726], [8.055, 5.867, 11.841], [10.022, 8.047, 12.949], [2.12, 1.403, 12.401], [3.622, 6.202, 15.93], [4.133, 2.605, 12.136], [9.463, 7.814, 14.916], [5.665, 2.69, 13.647], [1.518, 5.797, 16.398], [9.645, 3.522, 14.731], [0.849, 4.257, 18.572], [10.345, 4.929, 12.37], [5.714, 9.865, 10.743]]}, "structure_after_r2SCAN": {"cell_angstrom": [10.5, 10.5, 29.0], "elements": "O O Si O O O O Si Si O O Si O O O Si O O Si Si Si O O Si O O O Si O O Si Si O O O O O Si Si O O O Si Si O O Si O O Si O O O O O O O O O Si O Si Si O O O O Si Si O O Si Hf O O O Hf Hf O O O Hf O Hf O Hf Hf O O Hf Hf O O O O Hf O O O O Hf Hf O Hf Hf O O O O O O O O O Hf Hf Hf Hf O O O O O Hf O O Hf O O O O Hf O O O Hf Hf O O O Hf O O O O O Y O Li Li O O Y O O Y Y Y Y O O O", "tags": "100010111010110001101101111100110011101101010001000101011110010100001000112212121111212222222122211212122112112211121222122111111112122211221221111111111111111111", "positions_angstrom": [[9.512, 1.307, 11.397], [0.514, 7.755, 8.153], [7.578, 5.099, 6.192], [5.448, 2.96, 7.546], [0.203, 9.427, 10.64], [6.96, 9.418, 5.975], [1.846, 7.592, 11.682], [8.306, 2.373, 11.4], [2.63, 0.541, 9.615], [1.35, 4.02, 5.608], [1.321, 9.929, 12.986], [0.034, 3.964, 6.592], [1.415, 1.326, 10.249], [4.24, 8.786, 12.767], [3.249, 5.728, 5.838], [6.077, 6.374, 8.446], [7.47, 6.648, 5.618], [9.916, 6.06, 9.93], [9.68, 0.117, 10.269], [3.808, 7.034, 6.602], [4.023, 4.106, 11.326], [5.786, 4.379, 11.754], [5.039, 7.69, 5.773], [9.152, 0.58, 15.956], [2.298, 4.032, 11.5], [4.549, 4.43, 14.187], [7.021, 1.723, 10.566], [1.328, 4.345, 12.744], [6.71, 7.757, 7.879], [0.316, 5.029, 7.784], [6.879, 0.167, 9.919], [4.381, 9.225, 11.26], [4.504, 6.445, 7.976], [2.979, 3.756, 7.679], [7.909, 2.82, 12.895], [3.343, 10.451, 10.975], [8.644, 3.726, 10.493], [4.164, 3.02, 8.503], [9.27, 5.145, 11.077], [5.023, 8.797, 18.695], [4.05, 3.232, 5.355], [2.052, 6.178, 9.443], [5.555, 2.891, 5.94], [0.711, 8.767, 12.077], [9.461, 0.794, 8.786], [3.743, 1.508, 8.912], [9.966, 0.881, 7.256], [8.216, 9.868, 10.309], [0.534, 10.145, 6.944], [2.902, 4.169, 6.088], [2.411, 9.718, 8.683], [6.271, 6.209, 10.034], [6.595, 4.036, 5.428], [3.796, 5.834, 11.456], [0.008, 2.388, 6.98], [0.206, 0.624, 16.537], [5.972, 6.777, 12.882], [0.908, 2.9, 13.374], [3.955, 8.036, 10.2], [0.559, 6.25, 8.794], [9.084, 4.483, 6.026], [6.445, 5.901, 11.664], [1.488, 8.949, 7.598], [4.502, 3.95, 9.744], [8.576, 0.774, 6.446], [6.12, 1.372, 5.765], [6.996, 5.216, 7.727], [7.029, 0.372, 6.701], [2.867, 6.92, 10.618], [2.605, 8.134, 6.712], [6.599, 0.377, 8.325], [6.583, 7.89, 6.254], [1.228, 9.205, 17.185], [2.643, 9.229, 19.562], [6.314, 5.649, 23.201], [1.394, 0.401, 21.395], [3.907, 4.036, 19.069], [2.506, 9.148, 21.677], [8.17, 0.412, 17.379], [9.171, 3.899, 21.197], [-0.1, 9.24, 18.608], [4.536, 0.676, 15.925], [8.471, 3.682, 17.439], [3.88, 0.231, 19.09], [3.871, 2.151, 23.166], [4.637, 4.75, 16.113], [-0.081, 0.397, 22.782], [3.924, 0.401, 21.201], [9.12, 2.15, 23.157], [2.508, 2.15, 21.686], [7.755, 5.648, 21.673], [9.118, 5.653, 23.153], [6.315, 9.144, 23.202], [2.964, 2.106, 19.43], [1.062, 2.149, 23.209], [5.17, 0.395, 22.786], [3.922, 3.898, 21.202], [5.576, 0.748, 18.087], [2.166, 7.489, 17.65], [6.641, 3.896, 21.394], [3.615, 7.294, 18.968], [5.169, 7.396, 22.78], [3.95, 1.144, 14.173], [5.169, 3.897, 22.787], [7.757, 2.148, 21.679], [0.059, 1.916, 18.901], [2.707, 5.596, 19.671], [1.392, 3.899, 21.396], [8.515, 5.636, 19.167], [7.782, 7.715, 17.078], [9.169, 7.397, 21.19], [6.642, 0.397, 21.392], [0.716, 3.529, 15.872], [8.572, 1.988, 15.48], [9.502, 3.785, 19.147], [-0.083, 3.898, 22.785], [8.047, 5.726, 17.101], [2.505, 5.65, 21.68], [1.061, 5.651, 23.203], [9.173, 0.402, 21.194], [6.569, 5.131, 16.052], [3.92, 7.396, 21.196], [6.314, 2.145, 23.206], [6.678, 9.269, 17.674], [8.79, 9.847, 15.059], [5.718, 9.652, 15.945], [9.306, 0.317, 19.149], [5.691, 2.362, 15.908], [2.883, 0.253, 17.198], [3.19, 3.573, 17.166], [4.657, 5.789, 18.124], [-0.084, 7.398, 22.777], [9.411, 5.707, 15.606], [1.388, 7.399, 21.385], [3.872, 9.146, 23.152], [7.755, 9.147, 21.672], [6.936, 2.338, 17.567], [7.828, 9.351, 19.509], [6.639, 7.398, 21.384], [1.063, 9.145, 23.202], [1.339, 2.58, 17.392], [9.121, 9.149, 23.147], [3.87, 5.651, 23.157], [8.019, 2.104, 19.512], [5.718, 3.471, 18.545], [0.493, 8.028, 15.807], [3.915, 6.781, 13.572], [1.761, 5.449, 13.843], [6.535, 3.686, 9.855], [9.108, 7.691, 19.298], [8.062, 5.849, 11.849], [10.025, 7.949, 12.769], [2.24, 1.306, 12.494], [3.524, 6.315, 15.699], [4.149, 2.589, 11.956], [9.127, 7.84, 14.605], [5.624, 2.727, 13.491], [1.341, 5.866, 16.075], [9.541, 3.591, 14.463], [0.696, 4.315, 18.276], [10.309, 4.808, 12.265], [5.756, 9.851, 10.697]]}, "run_times": ["melt and quench of 2 cells with the learned potential PET-MAD, 64 runs (162 atoms): 1,920 to 5,790 s each on 4 vCPUs (AMD EPYC, Intel Xeon).", "r²SCAN relaxation, 128 runs (162 atoms): 92 to 1,271 s each on 16 vCPUs (AMD EPYC, Intel Xeon).", "HSE06 single point, 4 runs (162 atoms): 438 to 804 s each on 16 vCPUs (AMD EPYC, Intel Xeon)."]}